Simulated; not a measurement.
{"material": "amorphous Si₅₂Al₄₈ oxynitride with 35% N", "family": "silicate glasses and oxynitrides", "design": {"base": "Si", "second": "Al", "second_percent": 48, "third": null, "third_percent": 0, "fourth": null, "fourth_percent": 0, "nitrogen": 35}, "nominal_atomic_percent": {"Al": 19.22, "N": 20.99, "O": 38.98, "Si": 20.82}, "method": "One cell of this glass, which learned potentials quenched from the melt and DFT then relaxed. One cell's values scatter about the glass's. Springs kept the hot anions from pairing. So fast a quench leaves more disorder than a real glass has, and the composition may really crystallise or unmix. VASP then calculated the cells in r²SCAN+rVV10 at one k-point, without spin. A cell counts as relaxed if no force is over 0.15 eV/Å. A learned potential proposes how the ions follow a strain or a field, and directions in which it slides are pinned. That can leave one cell's modulus a fifth too high. The moduli are Voigt's averages, an upper bound. Neighbours are counted within 1.32 times the cation's usual distance to its three nearest anions, and their means are over the cations. The mean bond length averages each kind of bond's median. The formation energy is from the elements' crystals and molecules, whose runs had their own cutoff and k-meshes, with no correction. The electrons' responses are plain r²SCAN's. The spectrum is of independent electrons on a finer mesh, with the empty bands raised by HSE06's shift. Tauc's line is fitted where α is 30,000 to 200,000 per cm, and no gap is given where it ends well below the cells' lowest transitions. The index is at 633 nm, from ε∞ in a finite field, with that spectrum's dispersion.", "check_against_measurements": {"summary": "Against measurements on dense films and bulk glasses of oxides and oxynitrides, this method's mean error, and its root-mean-square error in a change, were: density 1% low and 5% (45 cases); Young's modulus 18% low and 21% (29 cases); index 1% high and 3% (34 cases); dielectric constant κ 3% low and 37% (76 cases); Tauc gap 13% low and 23% (31 cases, and 1 with no value). Over amorphous materials of all sorts, they were 1% high and 2% for 50 bond lengths, and 1% high and 13% for 53 coordination numbers. No formation energy or thermal conductivity was compared.", "properties": {"density": {"bar": "met", "least_change_taken_as_resolved": "12%"}, "Young's modulus": {"bar": "missed, with an error in a change of 21% (23% among films), against a bar of 11% and 64% for predicting no change", "least_change_taken_as_resolved": "26%"}, "refractive index": {"bar": "missed, with an error in a change of 4.1% among films, against a bar of 3.5% and 19% for predicting no change", "least_change_taken_as_resolved": "7%"}, "dielectric constant κ": {"bar": "missed, with an error in a change of 37% (45% among films), against a bar of 15% and 90% for predicting no change", "least_change_taken_as_resolved": "57%"}, "Tauc gap": {"bar": "missed, with an error in a change of 23%, against a bar of 9% and 39% for predicting no change", "least_change_taken_as_resolved": "26%"}, "mean bond length": {"bar": "missed, with an error in a change of 2.7% among films, against a bar of 2% and 22% for predicting no change", "least_change_taken_as_resolved": "4%"}, "mean coordination number": {"bar": "missed, with an error in a change of 13% (15% among films), against a bar of 10% and 69% for predicting no change", "least_change_taken_as_resolved": "17%"}}}, "atoms_in_the_cell": {"Al": 19, "N": 21, "O": 39, "Si": 21}, "density_g_per_cm3": 2.927, "youngs_modulus_gpa": 162.77, "mean_coordination": 4.175, "mean_bond_length_angstrom": 1.76, "formation_energy_ev_per_atom": -2.334, "static_dielectric_constant": 7.199, "refractive_index": 1.759, "tauc_gap_ev": 5.389, "bulk_modulus_gpa": 114.512, "shear_modulus_gpa": 64.433, "electronic_dielectric_constant": 3.035, "hse06_gap_between_levels_at_gamma_ev": 4.729, "failures": [], "structure_from_the_learned_potential": {"cubic_cell_side_angstrom": 10.465, "positions_angstrom": {"Al": [[1.101, 0.162, 0.861], [5.742, 7.246, 9.424], [0.005, 5.284, 0.137], [6.142, 10.443, 0.001], [1.696, 3.078, 0.271], [2.227, 0.057, 4.168], [3.618, 7.229, 7.315], [7.915, 7.212, 1.365], [7.923, 10.392, 4.564], [0.145, 7.254, 7.824], [2.765, 8.255, 9.997], [4.693, 3.614, 0.749], [10.242, 1.793, 5.767], [3.171, 5.581, 10.178], [5.171, 3.591, 5.511], [6.49, 7.561, 4.369], [10.426, 7.766, 0.606], [3.673, 3.443, 7.984], [0.07, 3.821, 3.337]], "N": [[0.703, 7.947, 2.44], [6.245, 7.31, 0.751], [8.018, 2.766, 2.417], [1.64, 3.899, 4.2], [1.666, 6.143, 0.638], [4.339, 4.408, 4.093], [1.203, 9.226, 4.923], [0.762, 2.981, 6.739], [6.546, 1.09, 4.005], [9.134, 9.596, 3.473], [0.152, 3.573, 1.484], [3.848, 6.923, 9.161], [9.956, 0.795, 1.437], [1.751, 1.35, 10.146], [7.236, 0.245, 1.475], [2.172, 0.233, 7.172], [5.111, 6.977, 3.405], [10.209, 9.045, 7.388], [3.588, 2.607, 6.085], [3.847, 0.195, 4.982], [3.471, 8.009, 1.407]], "O": [[3.273, 9.652, 9.162], [6.642, 1.201, 9.342], [3.723, 1.699, 8.368], [9.491, 2.701, 4.461], [6.878, 3.644, 4.986], [4.515, 0.053, 0.635], [3.281, 3.808, 9.894], [5.119, 8.161, 7.088], [8.886, 8.706, 0.896], [4.375, 5.457, 1.133], [5.811, 3.903, 9.888], [9.956, 7.216, 4.735], [0.034, 5.634, 7.18], [6.025, 9.079, 9.247], [1.906, 7.866, 7.325], [5.267, 0.333, 7.053], [5.261, 4.099, 7.317], [10.306, 6.891, 9.482], [9.288, 6.185, 1.088], [0.607, 4.1, 9.371], [7.439, 6.518, 5.426], [7.823, 7.172, 3.139], [2.953, 3.419, 1.775], [8.696, 2.688, 10.295], [3.692, 6.471, 5.754], [1.17, 9.01, 0.062], [2.68, 6.001, 3.177], [7.52, 9.44, 7.277], [2.483, 4.739, 7.684], [4.911, 9.597, 2.945], [6.679, 6.009, 8.584], [1.307, 1.457, 4.802], [7.649, 3.382, 8.099], [5.429, 2.406, 1.76], [9.026, 0.99, 8.341], [2.4, 10.421, 2.32], [9.005, 0.525, 5.904], [6.489, 9.251, 4.869], [9.011, 4.883, 3.819]], "Si": [[6.7, 1.629, 2.352], [1.294, 9.303, 6.642], [8.07, 3.423, 3.983], [7.947, 2.051, 9.024], [9.337, 2.402, 1.276], [8.637, 6.4, 4.37], [2.046, 7.061, 2.016], [4.95, 6.929, 1.708], [5.925, 9.437, 7.623], [2.939, 4.194, 3.191], [5.332, 10.38, 4.289], [1.978, 2.863, 5.516], [0.024, 8.547, 3.884], [8.781, 10.088, 1.837], [8.955, 10.145, 7.384], [3.742, 0.886, 6.588], [0.879, 4.378, 7.718], [2.585, 0.616, 8.883], [3.829, 9.707, 1.794], [4.039, 6.066, 4.287], [6.437, 4.425, 8.512]]}}, "structure_relaxed_by_dft": {"cubic_cell_side_angstrom": 10.466, "positions_angstrom": {"Al": [[1.11, 0.169, 0.865], [5.752, 7.25, 9.424], [0.004, 5.277, 0.15], [6.139, 10.448, 10.459], [1.7, 3.081, 0.267], [2.223, 0.064, 4.168], [3.615, 7.219, 7.32], [7.92, 7.213, 1.369], [7.926, 10.391, 4.569], [0.147, 7.26, 7.83], [2.776, 8.264, 10.0], [4.693, 3.613, 0.744], [10.235, 1.803, 5.759], [3.17, 5.578, 10.181], [5.169, 3.598, 5.514], [6.484, 7.565, 4.383], [10.431, 7.766, 0.611], [3.665, 3.452, 7.979], [0.066, 3.838, 3.331]], "N": [[0.697, 7.924, 2.447], [6.247, 7.313, 0.753], [8.012, 2.779, 2.407], [1.642, 3.893, 4.187], [1.668, 6.127, 0.652], [4.352, 4.401, 4.078], [1.21, 9.22, 4.92], [0.749, 2.993, 6.735], [6.556, 1.088, 3.997], [9.131, 9.593, 3.471], [0.154, 3.581, 1.474], [3.859, 6.925, 9.17], [9.96, 0.799, 1.443], [1.754, 1.352, 10.141], [7.238, 0.247, 1.466], [2.175, 0.229, 7.172], [5.108, 6.978, 3.412], [10.213, 9.043, 7.386], [3.581, 2.626, 6.083], [3.847, 0.215, 4.98], [3.472, 8.005, 1.416]], "O": [[3.28, 9.655, 9.161], [6.632, 1.205, 9.332], [3.721, 1.706, 8.351], [9.487, 2.699, 4.449], [6.875, 3.635, 4.998], [4.521, 0.044, 0.639], [3.288, 3.808, 9.885], [5.105, 8.167, 7.085], [8.892, 8.704, 0.894], [4.381, 5.451, 1.136], [5.822, 3.911, 9.892], [9.942, 7.223, 4.749], [0.018, 5.643, 7.184], [6.034, 9.08, 9.243], [1.905, 7.858, 7.324], [5.27, 0.337, 7.042], [5.262, 4.102, 7.323], [10.316, 6.897, 9.491], [9.284, 6.179, 1.089], [0.612, 4.107, 9.375], [7.427, 6.512, 5.437], [7.814, 7.166, 3.144], [2.952, 3.414, 1.765], [8.692, 2.682, 10.293], [3.702, 6.453, 5.763], [1.186, 9.009, 0.08], [2.685, 5.997, 3.182], [7.518, 9.439, 7.27], [2.476, 4.747, 7.688], [4.91, 9.597, 2.954], [6.69, 6.017, 8.578], [1.301, 1.456, 4.815], [7.655, 3.383, 8.09], [5.421, 2.4, 1.753], [9.021, 0.984, 8.345], [2.396, 10.415, 2.322], [9.013, 0.524, 5.906], [6.488, 9.254, 4.878], [9.011, 4.885, 3.826]], "Si": [[6.7, 1.63, 2.345], [1.296, 9.301, 6.64], [8.061, 3.419, 3.982], [7.944, 2.051, 9.019], [9.341, 2.408, 1.274], [8.63, 6.398, 4.38], [2.047, 7.052, 2.022], [4.957, 6.923, 1.713], [5.921, 9.44, 7.617], [2.947, 4.179, 3.189], [5.335, 10.389, 4.293], [1.972, 2.875, 5.516], [0.023, 8.544, 3.885], [8.781, 10.09, 1.835], [8.957, 10.139, 7.383], [3.738, 0.898, 6.588], [0.869, 4.385, 7.718], [2.587, 0.619, 8.878], [3.831, 9.702, 1.799], [4.043, 6.057, 4.288], [6.442, 4.427, 8.507]]}}, "run_times": ["melt and quench on the learned potential PET-MAD-S 1.6 (with VASP's single points, to correct its pressure), 6 runs (100 to 102 atoms): 6,193 to 7,040 s each on 4 vCPUs (AMD EPYC).", "r²SCAN+rVV10 relaxation in VASP, 6 runs (100 to 102 atoms): 218 to 440 s each on 16 vCPUs (AMD EPYC).", "r²SCAN response to a field in VASP, 4 runs (100 atoms): 776 to 1,254 s each on 16 vCPUs (AMD EPYC).", "r²SCAN+rVV10 force constants in VASP, 4 runs (100 atoms): 319 to 607 s each on 16 vCPUs (AMD EPYC, Intel Xeon).", "r²SCAN+rVV10 elastic constants in VASP, 6 runs (100 to 102 atoms): 719 to 970 s each on 16 vCPUs (AMD EPYC, Intel Xeon).", "HSE06 levels in VASP, 4 runs (100 atoms): 126 to 195 s each on 16 vCPUs (AMD EPYC).", "r²SCAN optical spectrum in VASP, 4 runs (100 atoms): 497 to 632 s each on 16 vCPUs (AMD EPYC)."]}